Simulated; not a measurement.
{"formula": "Cs2CdGe3Se8", "space_group": "P2_12_12_1", "property": "relaxed structure and ground state", "method": {"name": "MS2", "program": "VASP 6.6.1", "in_general": "The crystal is relaxed with density functional theory in VASP, a plane-wave PAW code, using MS2, a meta-GGA functional, with spin. DFT starts from a learned potential's guess (PET-MAD or PET-OMat) where that lies near the starting structure, and from the starting structure too where the guess goes far. A few collinear magnetic orders are tried wherever a moment survives, and the relaxation keeps the starting symmetry unless such an order lowers it. All this is at 0 K, for perfectly ordered crystals, without zero-point energy, spin–orbit coupling, a Hubbard U or long-range dispersion forces. VASP gives the energies, forces and stresses, and our own optimiser moves the atoms and the cell, with the stress corrected for the finite cutoff. In our tests, runs on one structure settled in states up to 0.17 eV per atom apart, and volumes were up to 8% too small."}, "values": {"volume_Å3_per_atom": 33.16, "density_g_per_cm3": 4.39, "formation_energy_eV_per_atom": -0.691, "band_gap_eV": 2.07, "least_direct_gap_eV": 2.07, "magnetic_order": "none"}, "structure": {"cell": {"a": 7.789, "b": 13.288, "c": 17.939}, "sites": [["Cs", "4a", 0.2241, 0.2029, 0.3484], ["Cs", "4a", 0.2444, 0.1249, 0.9472], ["Cd", "4a", 0.0183, -0.0025, 0.6522], ["Ge", "4a", 0.0205, 0.5305, 0.3453], ["Ge", "4a", 0.2321, 0.5499, 0.6777], ["Ge", "4a", 0.2415, 0.5522, 0.0175], ["Se", "4a", 0, 0.9225, 0.2626], ["Se", "4a", 0.0036, 0.4148, 0.449], ["Se", "4a", 0.0052, 0.1217, 0.7674], ["Se", "4a", 0.0114, 0.1138, 0.5315], ["Se", "4a", 0.2092, 0.3783, 0.6383], ["Se", "4a", 0.2229, 0.1315, 0.1517], ["Se", "4a", 0.2328, 0.3797, 0.0553], ["Se", "4a", 0.2387, 0.3686, 0.843]], "relaxed_in": "MS2", "starting_structure": "a measured one from the Crystallography Open Database", "before_relaxation": {"space_group": "P2_12_12_1", "cell": {"a": 7.705, "b": 12.682, "c": 17.821}, "sites": [["Cs", "4a", 0.2319, 0.1877, 0.3469], ["Cs", "4a", 0.2455, 0.1227, 0.9483], ["Cd", "4a", 0.0206, 0.0009, 0.6529], ["Ge", "4a", 0.0205, 0.527, 0.3455], ["Ge", "4a", 0.2355, 0.5508, 0.6759], ["Ge", "4a", 0.2397, 0.5618, 0.0166], ["Se", "4a", 0.002, 0.9136, 0.2626], ["Se", "4a", 0.0029, 0.4026, 0.4477], ["Se", "4a", 0.0079, 0.1244, 0.7716], ["Se", "4a", 0.0149, 0.1254, 0.5337], ["Se", "4a", 0.2187, 0.3691, 0.6398], ["Se", "4a", 0.2219, 0.1349, 0.1502], ["Se", "4a", 0.2316, 0.3803, 0.0514], ["Se", "4a", 0.2381, 0.3667, 0.8421]]}}, "measured": ["Measured at an unlisted temperature: a = 7.705 Å, b = 12.682 Å and c = 17.821 Å (Morris et al., Chemistry of Materials, 2013; COD 4001810). The relaxed volume is 6.6% larger. In the measured cell, the relaxed fractional coordinates put every atom within 0.21 Å of its measured place. One Cs atom's nearest Cs in the measured crystal lies at 4.33 Å, and in the relaxed one those two lie 4.71 Å apart. Either the calculation or the measurement may be at fault, since published coordinates are often much less sure than the cell."], "notes_on_the_results": {"notes": ["Relaxed Cs₂CdGe₃Se₈: space group P2_12_12_1, 56 atoms in the primitive cell, 33.16 Å³ per atom, 4.39 g/cm³", "Neighbours: Cs1 has 10 Se at 3.65 to 4.52 Å and 4 Ge at 4.46 to 4.63 Å [1 more Se at 5.02 Å]. Cs2 has 9 Se at 3.67 to 4.00 Å. Cd has 4 Se (1 at 2.64, 2 at 2.65 and 1 at 2.66 Å) [CdSe₄ tetrahedron, angles 99 to 116°]. Ge1, Ge2 and Ge3 have 4 Se at 2.30 to 2.42 Å [GeSe₄ tetrahedron, angles 96 to 117°]. Se1 and Se7 have 2 Ge at 2.37 to 2.41 Å (83 to 102° apart) and 3 Cs at 3.80 to 4.39 Å. Se2 has 2 Ge at 2.38 and 2.42 Å (104° apart) and 3 Cs (1 at 3.76, 1 at 3.87 and 1 at 4.52 Å). Se3 and Se6 have 1 Ge at 2.30 to 2.32 Å, 1 Cd at 2.65 Å (Ge–Se–Cd 96 to 104°) and 2 Cs at 3.65 to 3.81 Å. Se4 has 1 Ge at 2.31 Å, 1 Cd at 2.66 Å (Ge–Se–Cd 97°) and 3 Cs (1 at 3.86, 1 at 3.95 and 1 at 4.00 Å). Se5 has 2 Ge at 2.39 Å (84° apart) and 2 Cs at 3.94 and 4.16 Å. Se8 has 1 Ge at 2.31 Å, 1 Cd at 2.64 Å (Ge–Se–Cd 104°) and 1 Cs at 3.74 Å. The shortest Ge–Ge distance is 3.18 Å and Cd–Ge 3.69 Å.", "Formation energy: −0.691 eV per atom, from bcc Cs (space group Im-3m), hcp Cd (space group P6_3/mmc), Ge (space group Fd-3m) and trigonal Se (space group P3_121).", "Magnetism: no moments survive from a start with parallel spins.", "Band gap (MS2): 2.07 eV, direct, at Γ. The valence bands are as high at a point near k = (0, 0.3, 0), to within 0.01 eV. Here k is in the reciprocal axes of the conventional cell."]}, "run_times": {"this_calculation": ["The learned potential PET-MAD, first guess at the structure, which DFT may not use (56 atoms): 22 s on 4 vCPUs (AMD EPYC).", "VASP, MS2 single point, 2 runs (56 atoms): 30 min (4 k-points, spin-polarised, light settings) and 34 min (12 k-points) on 16 vCPUs.", "The learned potential PET-OMat, finite-difference Hessian to precondition DFT's relaxation (56 atoms): 22 s on 4 vCPUs (AMD EPYC).", "VASP, MS2 relaxation (56 atoms, 4 k-points, 4 steps): 45 min on 32 vCPUs (AMD EPYC).", "VASP, MS2 single point with band energies (56 atoms, 6 k-points, bands at 44 k-points): 90 min on 32 vCPUs (Intel Xeon).", "Together these used 89 vCPU-hours."]}}